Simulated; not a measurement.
{"fragment": "SiClF3", "formula": "SiClF3", "face": "Mo₅Si₃(110)", "about": "Part of a network of reactions for the thermal atomic layer deposition of Mo5Si3 on itself. The slab was cut from the crystal at rev-vdW-DF2's lattice (a = 9.661, c = 4.905 Å), and is 6.8 Å thick, with its lowest 39% of atoms held and Si outermost. In rev-vdW-DF2 it had the lowest surface energy of 18 endings of 3 low-index faces that aren't polar, each in its smallest cell, at chemical potentials midway between those of the film's equilibria with its two neighbouring solids. In rev-vdW-DF2's tests of this slab with Cl, CO and an adatom, a finer k-mesh than the energies' moved an energy of adsorption by up to 0.01 eV (0.7%), a wider cell (where the site was the same) by 0.010 eV (0.5%), and more held layers by 0.11 eV (5.8%), where the percentages are of those energies' mean size.", "method": "Plane-wave PAW DFT. rev-vdW-DF2 made the structures and vibrations, from starts that learned potentials proposed, and r²SCAN+rVV10, optB88-vdW and RPBE are single points on those structures. optB88-vdW is close kin to rev-vdW-DF2, so their agreement shows little, and RPBE has no dispersion, so it binds large fragments too weakly. A star marks what is adsorbed. Each fragment is alone in its cell on a clean face, where a film that grows is crowded and rough. Energies are electronic, with no zero-point energy unless they say so. The slab is Mo30Si24, with its lowest 21 atoms held, in a cell of 1.01 nm² by 25 Å, with a dipole correction. Its k-mesh is 2×2 shifted for structures and 3×3 for energies, which are extrapolated from a Gaussian smearing of 0.2 eV. Each energy had a search for lower electronic states. rev-vdW-DF2's also tested for a magnet, and the other methods have spin only where it found one. Free molecules and solids were relaxed in rev-vdW-DF2 too, in cells and meshes of their own, and each method has one cutoff for them and the slab. Atoms count as bonded within 1.22 times the sum of their covalent radii plus 0.1 Å, and hollows of different stacking aren't told apart. Wavenumbers are with the slab held still, so by the reduced mass the stretch of a bond to one of its atoms is too low, by up to about half where that atom is much the lighter.", "search": "The learned potential PET-MAD relaxed 112 starts, which were made by bringing the free molecule down onto the face, so a form that lies behind a barrier isn't among them. It then tried 96 changes to the lowest. Another learned potential relaxed 144 more starts. DFT relaxed 5 of the proposed structures.", "known_errors": ["Against 9 binding energies of H, O and small molecules on Ru, Rh and Ir, derived from measurements, the mean absolute error was 0.33 eV (29% of the mean size) in rev-vdW-DF2, 0.49 (43%) in r²SCAN+rVV10, 0.33 (29%) in optB88-vdW and 0.29 (25%) in RPBE. In rev-vdW-DF2, all of them were too strong. RPBE's error is mostly that of NH₃ and two alkanes, which it binds too weakly or not at all. In rev-vdW-DF2, 7 differences between them of over 0.2 eV (0.61 on average) were 25% off, and 100% had the right sign. So rev-vdW-DF2 missed our pass mark (0.2 eV and 25%, with differences under 50% off and 85% right in sign). Trends between faces are barely tested. No measured case had a halogen, a precursor or a large ligand, or was on Mo or a compound.", "A random 75 early fragments were searched again, about three times as hard and from another seed. In rev-vdW-DF2 that found a state over 0.1 eV lower (3% of a mean formation energy) in 6 of them, by at most 0.8 eV. The larger ones among them had had about 50 to 65 starts on PET-MAD, where later ones have 112."], "adsorption_energy_eV": {"reaction": "SiClF3(g) → SiClF3*", "rev-vdW-DF2": -0.27, "r²SCAN+rVV10": -0.31, "optB88-vdW": -0.36, "RPBE": 0.13, "range": "0.49 eV, 183% of their mean size (0.09 eV without RPBE)", "signs": "differ, but only by RPBE's"}, "formation_energy_eV": {"reaction": "3 HF(g) + SiH4(g) + HCl(g) → SiClF3* + 4 H2(g)", "rev-vdW-DF2": -4.91, "r²SCAN+rVV10": -5.28, "optB88-vdW": -5.18, "RPBE": -4.03, "range": "1.25 eV, 26% of their mean size (0.37 eV without RPBE)", "signs": "agree"}, "desorption": {"about": "Whole, by detailed balance with an ideal gas, assuming that every collision sticks with no barrier, on 15 sites a nm². It may react sooner. The adsorbate's atoms vibrate harmonically on a rigid slab, with imaginary modes and those under 50 cm⁻¹ raised to that, which understates the entropy of what is loosely bound.", "°C": [200, 300, 400], "rev-vdW-DF2_zero_point_change_on_adsorbing_eV": 0.02, "free_energy_of_adsorption_at_10_Pa_eV": {"rev-vdW-DF2": [0.89, 1.11, 1.34], "r²SCAN+rVV10": [0.85, 1.08, 1.3], "optB88-vdW": [0.8, 1.02, 1.25]}, "log10_rate_constant_per_s": {"rev-vdW-DF2": [13.3, 13.6, 13.8], "r²SCAN+rVV10": [12.9, 13.3, 13.5], "optB88-vdW": [12.4, 12.8, 13.1], "range": [0.9, 0.8, 0.7]}, "unbound_at_this_structure_or_too_weakly_bound_for_a_rate_in": ["RPBE"]}, "in_rev-vdW-DF2": {"bonded": "no bond to the slab", "bonds_to_the_slab_Å": "none, and the nearest contact is 3.70 Å", "own_bonds_Å": {"F1–Si2": 1.58, "Si2–F3": 1.58, "Si2–F4": 1.58, "Si2–Cl5": 2.01}, "bader_charge_e": -0.06, "bader_charges_e": {"F1": -0.83, "Si2": 3.22, "F3": -0.85, "F4": -0.85, "Cl5": -0.74}, "work_function_eV": {"clean": 4.92, "with_it": 4.95}, "largest_move_of_a_slab_atom_Å": 0.01, "wavenumbers_cm-1": "0 11 16 27 29 39 207 208 320 326 329 558 831 954 962", "structure_Å": "F1 0.00 0.00 4.99; Si2 -0.03 -0.25 3.43; F3 -1.26 -1.19 3.10; F4 -0.25 1.13 2.71; Cl5 1.69 -1.11 2.83"}, "run_times": ["a search for a fragment's poses with the learned potential PET-MAD (59 atoms): 793 s on 16 vCPUs (Intel Xeon).", "relaxations with a learned potential, and not DFT (59 atoms): 14 s on one shared H100.", "rev-vdW-DF2 relaxation of a slab, 6 runs (54 to 59 atoms): 20 to 386 s each on 16 vCPUs (AMD EPYC, Intel Xeon).", "rev-vdW-DF2 single point on a slab, with a search for lower electronic states, 3 runs (54 to 59 atoms): 17 to 549 s each on 16 vCPUs (AMD EPYC, Intel Xeon).", "r²SCAN+rVV10 single point on a slab, with a search for lower electronic states, 2 runs (54 to 59 atoms): 51 to 288 s each on 16 vCPUs (AMD EPYC, Intel Xeon).", "optB88-vdW single point on a slab, with a search for lower electronic states, 2 runs (54 to 59 atoms): 41 to 71 s each on 16 vCPUs (Intel Xeon).", "RPBE single point on a slab, with a search for lower electronic states, 2 runs (54 to 59 atoms): 30 to 41 s each on 16 vCPUs (AMD EPYC, Intel Xeon).", "rev-vdW-DF2 force constants of an adsorbate by finite differences in the DFT code (59 atoms): 519 s on 16 vCPUs (Intel Xeon)."]}